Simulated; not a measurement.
{"formula": "ZnGeSb2", "space_group": "I-42d", "property": "Seebeck coefficient against doping and temperature", "of": {"carriers": "electrons"}, "method": {"name": "Boltzmann equation at a constant relaxation time, on r²SCAN's bands with spin–orbit coupling and without rVV10", "program": "The DFT code and BoltzTraP2 26.3.1", "known_error": "In our tests on six undoped semimetals at 300 K, it had the wrong sign in four, and missed the measured coefficients by 9 to 177 μV/K. In later tests with the DFT code on ScAs and WSi₂, whose bands overlap by over 1 eV, it had the right signs, and missed their small coefficients by up to 7 μV/K. In our tests on 18 doped crystals with gaps under 1 eV in r²SCAN, it missed 76 measured coefficients by 24 μV/K in the median, and nine in ten by under 100."}, "notes": ["The undoped values hang on the gap, and the coefficient above all on the assumption that electrons and holes have the same relaxation time.", "Each mass is that of one parabolic band with as many electrons and the same conductivity or Seebeck coefficient. Those are of the electrons alone, and count the undoped crystal's own among them.", "The values without an axis are for grains of all orientations side by side.", "While one sign of carrier conducts, the coefficient depends on how the relaxation time changes with energy, and not on its length. The second set of values has scattering in proportion to the density of states, which in doped crystals missed measurements by more, nearly always falling short, and sometimes had the wrong sign.", "Doping only moves the Fermi level in the static crystal's bands, which is crude at 10²¹ per cm³. Phonon drag and polarons are left out, and whether the crystal can be so doped or so heated isn't calculated.", "The remaining notes are on the crystal's structure and ground state.", "With spin–orbit coupling a gap in r²SCAN+rVV10 is usually too narrow, so it needn't be nearer the real one than the gap without."], "caution": "Some of these results are doubtful; see the notes after them.", "structure": {"cell": {"a": 6.089, "c": 12.104}, "sites": [["Zn", "4a", 0, 0, 0], ["Ge", "4b", 0, 0, 0.5], ["Sb", "8d", 0.2455, 0.25, 0.125]], "relaxed_in": "r²SCAN+rVV10", "starting_structure": "a calculated one, made by putting other elements into a structure from the Materials Project or the Crystallography Open Database and relaxing it with the learned potential PET-OMat"}, "values": {"net_doping_per_cm3": [1e+18, 1e+19, 1e+20, 1e+21], "seebeck_coefficient_microvolt_per_K": {"300 K": [-249, -187, -89, -33], "600 K": [-134, -241, -162, -64], "900 K": [-106, -160, -209, -90]}, "seebeck_coefficient_with_scattering_by_density_of_states_microvolt_per_K": {"300 K": [-47, 93, -28, -3], "600 K": [-69, -18, 14, -2], "900 K": [-52, -43, 8, -2]}, "seebeck_coefficient_by_axis_microvolt_per_K": {"a": {"300 K": [-252, -187, -88, -34], "600 K": [-136, -241, -161, -65], "900 K": [-108, -161, -209, -92]}, "c": {"300 K": [-242, -188, -90, -33], "600 K": [-131, -240, -162, -61], "900 K": [-103, -158, -208, -86]}}, "conductivity_over_relaxation_time_1e18_per_ohm_m_s": {"300 K": [0.28, 1.8, 15, 100], "600 K": [1.2, 2.0, 14, 96], "900 K": [3.6, 4.0, 13, 88]}, "conductivity_over_relaxation_time_by_axis_1e18_per_ohm_m_s": {"a": {"300 K": [0.28, 1.8, 15, 100], "600 K": [1.2, 2.0, 14, 96], "900 K": [3.6, 4.0, 13, 88]}, "c": {"300 K": [0.29, 1.7, 15, 100], "600 K": [1.2, 2.0, 14, 96], "900 K": [3.6, 4.0, 13, 87]}}, "undoped_seebeck_coefficient_microvolt_per_K": {"300 K": -128, "600 K": -109, "900 K": -99}, "undoped_seebeck_coefficient_with_scattering_by_density_of_states_microvolt_per_K": {"300 K": -123, "600 K": -75, "900 K": -53}, "undoped_seebeck_coefficient_by_axis_microvolt_per_K": {"a": {"300 K": -134, "600 K": -110, "900 K": -101}, "c": {"300 K": -118, "600 K": -105, "900 K": -96}}, "undoped_conductivity_over_relaxation_time_1e18_per_ohm_m_s": {"300 K": 0.14, "600 K": 1.2, "900 K": 3.6}, "undoped_conductivity_over_relaxation_time_by_axis_1e18_per_ohm_m_s": {"a": {"300 K": 0.14, "600 K": 1.2, "900 K": 3.6}, "c": {"300 K": 0.15, "600 K": 1.2, "900 K": 3.6}}, "undoped_carriers_of_each_sign_per_cm3": {"300 K": 3.6e+17, "600 K": 4.6e+18, "900 K": 1.6e+19}, "fermi_level_above_the_conduction_band_bottom_eV": {"300 K": [0.03, 0.1, 0.23, 0.48], "600 K": [0.0, 0.05, 0.2, 0.47], "900 K": [-0.01, 0.01, 0.15, 0.44]}, "conductivity_mass_in_electron_masses": {"300 K": [0.12, 0.16, 0.19, 0.28], "600 K": [0.17, 0.18, 0.2, 0.29], "900 K": [0.21, 0.21, 0.22, 0.32]}, "seebeck_mass_in_electron_masses": {"300 K": [0.2, 0.4, 0.67, 1.1], "600 K": [0.53, 0.57, 0.74, 1.1], "900 K": [0.73, 0.74, 0.82, 1.1]}, "highest_power_factor_over_relaxation_time_1e10_W_per_m_K2_s": {"300 K": 13, "600 K": 45, "900 K": 80}, "doping_at_that_power_factor_per_cm3": {"300 K": 4e+20, "600 K": 4e+20, "900 K": 5e+20}, "seebeck_coefficient_at_that_power_factor_microvolt_per_K": {"300 K": -50, "600 K": -94, "900 K": -126}, "with_a_coefficient_of_at_least_100_microvolt_per_K": {"highest_power_factor_over_relaxation_time_1e10_W_per_m_K2_s": {"300 K": 11, "600 K": 45}, "doping_at_that_power_factor_per_cm3": {"300 K": 7e+19, "600 K": 4e+20}, "seebeck_coefficient_at_that_power_factor_microvolt_per_K": {"300 K": -101, "600 K": -100}}, "gap_of_these_bands_eV": 0.05}, "ground_state": {"method": "r²SCAN+rVV10", "program": "dft", "energy_above_hull_meV_per_atom": 15, "magnetic_order": "none"}, "notes_on_the_results": {"notes": ["The undoped crystal's own electrons and holes change the coefficient by 10 μV/K or more up to 10¹⁸ per cm³ at 300 K, up to 10¹⁹ at 600 K and up to 10²⁰ at 900 K, and the second set's often at heavier doping and lower temperature too. Those values hang on the gap, and on giving electrons and holes the same relaxation time. r²SCAN usually makes a gap too narrow. HSE06 gives these bands a gap of 0.47 eV.", "The bands have a gap of 0.05 eV, against a gap of 0.24 eV without spin–orbit coupling. A narrow gap or an overlap can change much with the method, and these results with it.", "Within 0.3 eV of their bottom, the conduction bands have minima at Γ (one valley) and at the zone-boundary point k = (0.5, 0.5, 0) (2 valleys, 0.08 eV higher). Here k is in the reciprocal axes of the conventional cell. Valleys with a barrier of under 15 meV between them count as one. Where two bands cross, the interpolation can make the crossing look like a valley.", "The sums count the calculated bands' states within 1.2 eV of the band edges, with BoltzTraP2's limit on the Fermi function's argument (fd._FD_XMAX) set to 60. For the second set, our script finds the mean squared velocity at each energy in bins of 0.005 meV, on up to eight randomly shifted k-meshes.", "BoltzTraP2 interpolated the bands from 219 k-points that symmetry leaves distinct, and misses further points near the edges by about 3 meV. As a check, the sums were repeated with those further points in the interpolation, and on a coarser mesh of the interpolated bands, each time with other random shifts. That changes the given tables of Seebeck coefficients and conductivities by 5% or less, with a coefficient's size taken as at least 86 μV/K and at most 500.", "The highest power factor is sought among the dopings of 10¹⁷ to 10²¹ per cm³ that give the coefficient the carriers' own sign, and leave the Fermi level within 0.5 eV of the gap. At 300 and 600 K its coefficient is under 100 μV/K in size, so the carriers' own conduction of heat would leave a poor thermoelectric.", "The remaining notes are on the crystal's structure and ground state.", "In r²SCAN+rVV10, a gap as narrow as this crystal's is often half the real one, or less."]}, "run_times": {"this_property": ["r²SCAN single point, 2 runs (8 atoms): 6 s (75 k-points) and 12 s (200 k-points) on 4 vCPUs.", "r²SCAN single point with band energies, 3 runs (8 atoms, 5×5×5 k-mesh): from 10 s (bands at 13 k-points) to 24 s (bands at 70 k-points) on 4 vCPUs (AMD EPYC), summing to 45 s.", "r²SCAN+SOC single point with band energies, 4 runs (8 atoms, 75 k-points): from 19 s (bands at 27 k-points) to 54 s (bands at 104 k-points) on 16 vCPUs (AMD EPYC), summing to 2.4 min.", "BoltzTraP2, band interpolation and Boltzmann transport, 3 runs (8 atoms, 14 bands): from 32 s to 69 s (both of those: 219 irreducible k-points) on 4 vCPUs (AMD EPYC), summing to 2.5 min.", "BoltzTraP2, band interpolation and search for valleys (8 atoms, 14 bands, 219 irreducible k-points): 12 s on 4 vCPUs (AMD EPYC).", "Together these used 53 vCPU-minutes."]}}